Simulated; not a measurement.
{"formula": "Mg4TaPt5", "space_group": "P4/mmm", "property": "electric field gradients and quadrupole couplings", "method": {"name": "r²SCAN", "program": "dft", "known_error": "These runs use's own PAW data, which differ from the ground state's."}, "notes": ["The gradients are for atoms at rest. Vzz is the tensor's principal value of largest size. A coupling is the size of eQVzz/h, for the isotope's tabulated quadrupole moment Q (Stone, IAEA, INDC(NDS)-0833, 2021). A site's number counts its element's sites in the structure's order.", "Spin–orbit coupling is left out, which can move the gradients at and beside Ta and Pt. In our tests it moved some heavy elements' by next to nothing, and Bi's in Bi₂Se₃ by over half."], "caution": "Some of these results are doubtful; see the notes after them.", "values": {"sites": {"Mg1": {"Vzz_1e21_V_per_m2": -0.31, "asymmetry": 0.0, "isotope": "25Mg", "quadrupole_coupling_size_MHz": 1.49, "highest_NQR_line_MHz": 0.446}, "Mg2": {"Vzz_1e21_V_per_m2": -0.74, "asymmetry": 0.0, "isotope": "25Mg", "quadrupole_coupling_size_MHz": 3.58, "highest_NQR_line_MHz": 1.07}, "Ta": {"Vzz_1e21_V_per_m2": 3.71, "asymmetry": 0.0, "isotope": "181Ta", "quadrupole_coupling_size_MHz": 284, "highest_NQR_line_MHz": 60.9}, "Pt1": {"Vzz_1e21_V_per_m2": 23.7, "asymmetry": 0.0, "Vzz_axis": "along c"}, "Pt2": {"Vzz_1e21_V_per_m2": -1.89, "asymmetry": 0.0, "Vzz_axis": "along c"}, "Pt3": {"Vzz_1e21_V_per_m2": 20.1, "asymmetry": 0.0, "Vzz_axis": "along c"}}}, "structure": {"cell": {"a": 2.923, "c": 18.283}, "sites": [["Mg", "2g", 0, 0, 0.2071], ["Mg", "2g", 0, 0, 0.4021], ["Ta", "1a", 0, 0, 0], ["Pt", "1d", 0.5, 0.5, 0.5], ["Pt", "2h", 0.5, 0.5, 0.1033], ["Pt", "2h", 0.5, 0.5, 0.3041]], "relaxed_in": "r²SCAN", "starting_structure": "a calculated one from the Alexandria database"}, "ground_state": {"method": "r²SCAN", "program": "dft", "energy_above_hull_meV_per_atom": 11, "magnetic_order": "none"}, "notes_on_the_results": {"notes": ["By Löwdin's projections in the DFT code, Pt1's d orbitals hold 9.40 electrons, and dxy + dx²−y² − (dxz + dyz)/2 − dz² is −0.08, with z along the axis of Vzz; Pt2's d orbitals hold 9.07 electrons, and dxy + dx²−y² − (dxz + dyz)/2 − dz² is −0.06, with z along the axis of Vzz; Pt3's d orbitals hold 9.40 electrons, and dxy + dx²−y² − (dxz + dyz)/2 − dz² is −0.08, with z along the axis of Vzz. These counts move charge from anions to cations, so they compare only between sites with like neighbours, and to about 0.03 electron. A positive imbalance makes Vzz more positive, but uneven p orbitals, which aren't counted, often outweigh it.", "The gradient at Pt1, Pt2 and Pt3 is what is left of large parts that cancel.", "At Mg1, Mg2 and Ta, a coarser mesh of k-points may change the gradient by up to a quarter, or by 0.04 × 10²¹ V/m² where it is small.", "We haven't compared a gradient at Pt1, Pt2 and Pt3 with measurement, so the known error doesn't cover it."]}, "run_times": {"this_property": ["r²SCAN single point with electric field gradients (10 atoms, 2,400 k-points): 1.7 min on 4 vCPUs (Intel Xeon).", "r²SCAN single point with electric field gradients on a coarser k-mesh as a check (10 atoms, 1,350 k-points): 46 s on 4 vCPUs (Intel Xeon).", "r²SCAN single point (10 atoms, 576 k-points): 25 s on 4 vCPUs (AMD EPYC).", "Together these used 11 vCPU-minutes."]}}